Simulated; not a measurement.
{"formula": "La2GaSi3", "space_group": "Imm2", "property": "orbital make-up of the electronic states", "method": {"name": "r²SCAN, with Löwdin's projections of the states", "program": "our DFT code", "known_error": "In our tests on 61 crystals, our DFT code and VASP agreed within 0.05 eV on a centre and 1 point on a share nine times in ten, but another choice of orbitals often changes a share by 10 to 60% of itself, and typically moves a centre by 0.1 eV, or by 0.3 for an early metal's d and 0.7 for a metal's p."}, "notes": ["Our DFT code projects the states on free atoms' orbitals, made orthogonal by Löwdin's method, and our own script averages over energy, so counts and shares are approximate.", "A shell's centre is the mean energy of the middle 80% of its filled states, over all its element's atoms, and its marks are the means around their 10% and 90% points. Its count includes its share of the bonds, so a formally empty shell has one too.", "Energies are from the Fermi level, and states are counted down to −12 eV, or −17 for La 5d, Ga 4s, Ga 4p and Si 3p. A shell may have gaps between its marks, so its centre is a mean and needn't be a level. Weight in a distant band can pull a mark far out, and the centre too.", "Densities of states are of both spins, and are converged to about 5%, except beside narrow peaks and in dips. Those at the Fermi level are averaged over about 0.1 eV, so beside a steep edge they take in its tail.", "The rest of the states lies in shells that aren't named, such as most elements' outer s, or in no orbital, as between the atoms. Most metals' empty p shells aren't projected on, so their neighbours' counts and shares take in part of that weight.", "The d shell of La is wide enough to take in part of the neighbours' states, so its weight in the filled states and at the Fermi level can be too high.", "The f shell of La is empty in the free atom, so its count is mixed in from other states, and its weight in the filled states and at the Fermi level depends much on the projection."], "values": {"filled_shells": {"La 5d": {"electrons_per_atom": 2.2, "centre_eV": -2.61, "lower_mark_eV": -8.0, "upper_mark_eV": -0.6}, "La 4f": {"electrons_per_atom": 0.2, "centre_eV": -1.8, "lower_mark_eV": -5.8, "upper_mark_eV": -0.2}, "Ga 4s": {"electrons_per_atom": 1.0, "centre_eV": -7.59, "lower_mark_eV": -10.1, "upper_mark_eV": -3.6}, "Ga 4p": {"electrons_per_atom": 2.2, "centre_eV": -3.39, "lower_mark_eV": -8.4, "upper_mark_eV": -1.1}, "Si 3p": {"electrons_per_atom": 2.8, "centre_eV": -3.62, "lower_mark_eV": -7.7, "upper_mark_eV": -1.5}}, "states_at_the_fermi_level_per_eV_per_atom": 0.36, "mean_states_per_eV_per_atom_in_ranges_from_the_fermi_level": {"−1.5 to 0 eV": 0.35, "−0.3 to 0 eV": 0.35, "0 to 0.3 eV": 0.45, "0 to 1.5 eV": 0.65}, "shares_at_the_fermi_level_percent": {"La 5d": 39, "Si 3p": 23, "La 4f": 11, "Ga 4p": 8, "Ga 4s": 4, "the rest": 15}, "states_at_the_fermi_level_per_eV_per_atom_of_its_element": {"La 5d": 0.42, "La 4f": 0.12, "Ga 4s": 0.085, "Ga 4p": 0.17, "Si 3p": 0.17}}, "structure": {"cell": {"a": 4.333, "b": 4.387, "c": 13.997}, "sites": [["La", "2a", 0, 0, 0], ["La", "2b", 0, 0.5, 0.2443], ["Ga", "2a", 0, 0, 0.4138], ["Si", "2a", 0, 0, 0.5849], ["Si", "2b", 0, 0.5, 0.6617], ["Si", "2b", 0, 0.5, 0.8287]], "relaxed_in": "r²SCAN", "starting_structure": "a calculated one, made by putting other elements into a structure from the Materials Project or the Crystallography Open Database and relaxing it with the learned potential PET-OMat"}, "ground_state": {"method": "r²SCAN", "program": "our DFT code", "energy_above_hull_meV_per_atom": 0, "magnetic_order": "none"}, "notes_on_the_results": {"notes": ["Within 1.5 eV of the Fermi level the density of states, per eV and atom and averaged over about 0.1 eV, is highest (0.99) at +1.25 eV. Within 1.5 eV of the Fermi level it is lowest (0.21) at −0.70 eV."]}, "run_times": {"this_property": ["Our DFT code, r²SCAN single point with density of states (6 atoms, 9×9×9 k-mesh, 16×16×16 k-mesh for the density of states): 33 s on 16 vCPUs (AMD EPYC)."]}}